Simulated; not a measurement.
{"formula": "Ca3Mn5Cl16", "space_group": "Cm", "property": "magnetic ground state among collinear orders", "method": {"name": "r²SCAN+U+rVV10 (U = 1.7 eV on Mn)", "program": "dft", "known_error": "On oxides and halides with a U in our tests, it told rightly whether a magnet has a net moment or is an antiferromagnet in 158 of 184, missed measured ordered moments by 0.3 μB on average, and gave an order to 10 of 11 that really have none. Its competing phases and elements may have used any of our builds. Put on one zero, their energies agreed within 0.13 meV per atom in nine of ten, but about one magnetic run in fifty ended in another state."}, "notes": ["The moments are spins alone, and a site's is that within a sphere whose radius is about 0.4 of its atom's shortest bond.", "A label such as Mn1 counts that element's sites, in the structure's order.", "In our tests on five chlorides and bromides, the gap in r²SCAN with a U was up to 1.5 eV too narrow."], "caution": "Some of these results are doubtful; see the notes after them.", "structure": {"cell": {"a": 13.286, "b": 7.657, "c": 11.695, "beta": 91.01}, "sites": [["Ca", "2a", 0, 0, 0], ["Ca", "4b", 0.0837, 0.2514, 0.4994], ["Mn", "2a", 0.337, 0, 0.5021], ["Mn", "2a", 0.4986, 0, 0.7699], ["Mn", "2a", 0.8299, 0, 0.2636], ["Mn", "4b", 0.2524, 0.2525, 0.9993], ["Cl", "2a", 0.1789, 0, 0.1142], ["Cl", "2a", 0.1793, 0, 0.6199], ["Cl", "2a", 0.3357, 0, 0.8866], ["Cl", "2a", 0.4887, 0, 0.3748], ["Cl", "2a", 0.6544, 0, 0.6407], ["Cl", "2a", 0.6801, 0, 0.127], ["Cl", "2a", 0.8237, 0, 0.8793], ["Cl", "2a", 0.9967, 0, 0.3704], ["Cl", "4b", 0.0889, 0.258, 0.8805], ["Cl", "4b", 0.258, 0.2506, 0.3819], ["Cl", "4b", 0.4038, 0.2643, 0.1323], ["Cl", "4b", 0.4189, 0.2263, 0.6356]], "relaxed_in": "r²SCAN+U+rVV10 (U = 1.7 eV on Mn)", "starting_structure": "a calculated one from the Alexandria database"}, "values": {"magnetic_order": "ferrimagnetic", "kind_of_order_is_decided_in_this_method": true, "net_moment_μB_per_formula_unit": 5.0, "magnetisation_T": 0.098, "site_moments_μB": {"Mn1": -4.49, "Mn2": -4.5, "Mn3": 4.49, "Mn4": 4.49, "Cl1": 0.05, "Cl6": 0.07, "Cl7": 0.05, "Cl11": 0.05, "Cl12": -0.05}, "list_of_orders": [{"order": "the ground state's order (spins opposed in none of the Mn3–Mn4 pairs at 3.75 Å, none of the Mn1–Mn2 pairs at 3.77 Å, all of the Mn2–Mn4 pairs at 4.68 Å and all of the Mn1–Mn3 pairs at 4.74 Å)", "energy_meV_per_magnetic_atom": -9.1}, {"order": "spins opposed in none of the Mn3–Mn4 pairs at 3.75 Å, all of the Mn1–Mn2 pairs at 3.77 Å, all of the Mn2–Mn4 pairs at 4.68 Å and all of the Mn1–Mn3 pairs at 4.74 Å", "energy_meV_per_magnetic_atom": -8.6}, {"order": "spins opposed in all of the Mn3–Mn4 pairs at 3.75 Å, none of the Mn1–Mn2 pairs at 3.77 Å, all of the Mn2–Mn4 pairs at 4.68 Å and all of the Mn1–Mn3 pairs at 4.74 Å", "energy_meV_per_magnetic_atom": -8.1}, {"order": "parallel spins", "energy_meV_per_magnetic_atom": 0}]}, "ground_state": {"method": "r²SCAN+U+rVV10", "program": "dft", "energy_above_hull_meV_per_atom": 29}, "notes_on_the_results": {"notes": ["By their coarse meshes of k-points, the list's energies can be several meV off.", "Spins are parallel out to 3.87 Å, and opposed in all of the Mn2–Mn4 pairs at 4.68 Å and in all of the Mn1–Mn3 pairs at 4.74 Å.", "This is the lowest state found from 37 collinear starts. The list's distances and energies, per Mn, are from rougher runs with fewer k-points, on the structure relaxed from parallel spins. With the full k-points, and relaxed only where that promised a gain, this state lies 9.1 meV per Mn below parallel spins. Relaxing this order promised next to no gain, so its structure is the one to which the parallel start relaxed. The list leaves out further states, from −7.6 up."]}}